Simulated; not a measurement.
{"formula": "MnTiO3", "space_group": "R-3", "property": "the gap and the moments in a hybrid functional", "method": {"name": "a hybrid functional, starting from the crystal as relaxed in r²SCAN+U (U = 1.7 eV on Mn and 1.4 eV on Ti)", "program": "dft", "settings": {"hybrid": "r2SCAN0"}, "run_in": "r²SCAN0", "as_run": ["The DFT code calculated the crystal as relaxed in r²SCAN+U, with no atom moved and in its magnetic order, in r²SCAN0, which has 25% exact exchange at every range, with the rest of exchange and correlation from r²SCAN."], "in_general": "Bands and any moments are made self-consistent in the hybrid from the ground state's magnetic order, with atoms held and without spin–orbit coupling. The less a crystal screens, the more exact exchange it needs. In our tests against 125 nonmagnetic solids' measured gaps, HSE06 was mostly nearer where PBE0 gave under 5 eV, which averaged 0.5 too wide. PBE0 was nearer above. Beyond 6.5 eV both fell short. The DFT code gives the levels and the moments, and our own scripts find the band edges among them."}, "notes": ["The DFT code calculated the crystal as relaxed in r²SCAN+U, with no atom moved and in its magnetic order, in r²SCAN0, which has 25% exact exchange at every range, with the rest of exchange and correlation from r²SCAN."], "values": {"band_gap_by_r²SCAN0_in_eV": 4.72}, "structure": {"cell": {"a": 5.143, "c": 14.29}, "sites": [["Mn", "6c", 0, 0, 0.1408], ["Ti", "6c", 0, 0, 0.3525], ["O", "18f", 0.015, 0.3775, 0.9227]], "relaxed_in": "r²SCAN+U (U = 1.7 eV on Mn and 1.4 eV on Ti)", "starting_structure": "a measured one from the Crystallography Open Database"}, "notes_on_the_results": {"notes": ["Band gap (r²SCAN0): 4.72 eV, indirect, from a point near k = (0.43, −0.03, 0.73) to a point near k = (0.09, 0.39, 0.54). The least direct gap is 4.78 eV, at a point near k = (0.08, 0.4, 0.08). r²SCAN+U's own gap is 2.64 eV, and its least direct gap is 2.69 eV. Here k is in the reciprocal axes of the conventional cell.", "Moments in r²SCAN0: Mn 4.22 (4.15 before) μB, with a net moment of 0.00 μB per formula unit."]}, "run_times": {"this_calculation": ["r²SCAN0 single point with band energies (10 atoms, 4×4×4 k-mesh, bands at 3 k-points, spin-polarised): 60 s on 16 vCPUs (AMD EPYC)."]}}